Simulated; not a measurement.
{"material": "amorphous Y₂O₃", "defect": "interstitial Al", "method": "These results are calculated by density functional theory, in the hybrid HSE06 unless a key names another functional. The film is modelled by 6 periodic cells, with no surface, which were chosen from 12 for a low energy and a wide gap. First the learned potential PET-MAD-S 1.6 quenched them from the melt at about 600 K/ps, with springs to keep hot anions from pairing. r²SCAN then aged each by keeping whichever of over 100 local disturbances lowered it, and r²SCAN+rVV10 relaxed it to zero stress. Plain r²SCAN then relaxed its atoms once more. Each site is a random hollow of a cell. The film only relaxes about the defect, and isn't melted or annealed with it, so an impurity that was there during growth may be bonded otherwise. The search can move the defect by a bond or more, and to another place at each charge. Our plane-wave PAW DFT code relaxed each charge at fixed volume and spin, first in r²SCAN (500 eV) from distorted starts and from the neighbouring charges' structures, and then in HSE06 (450 eV) from the best of those, at the k-point (¼, ¼, ¼), with Γ too for the band edges. Spin–orbit coupling and zero-point motion are left out. Charged cells have Kumagai and Oba's correction, and vertical levels that of Gake et al., both in our own code, with the film's dielectric constants from perturbation theory in r²SCAN, at Γ in one to three of its cells.", "known_error": "In our tests, mostly on vacancies, H and main-group guests in oxides and nitrides, a site's thermodynamic level in HSE06 moved by 0.05 eV in VASP at the same structures (root mean square), by 0.2 in a cell four times as large, and by 0.2 with 60% more starts, which moved a mean of six sites by 0.1. Most hardly moved, and a few by 1 eV or more. Those starts moved HSE06's vertical levels by 0.4 eV, and formation energies in both HSE06 and r²SCAN by 0.2, apart from two sites in Si₃N₄. Where we compared them, HSE06's gaps of such cells lay from about 1.5 eV under measured ones (SiO₂ and AlN) to about 1 over (Nb₂O₅), so whether a level near an edge is in a real film's gap isn't settled.", "check_against_measurements": "In HSE06, eleven vertical levels in amorphous oxides were 0.9 eV from measured absorption, photoemission and detrapping energies (root mean square), which misses our bar of 0.6, though an absorption also has the attraction that these leave out. The error in a change was 1.2 eV, against 2.1 for predicting none. HSE06's thermodynamic levels in two silicate glasses failed against redox potentials in melts: under 80% of pairs were in order, and changes were worse than predicting none. A melt compensates each charge and these cells don't, and the errors follow the defect's charge, by about 1 eV for each unit.", "definitions": "A level is the Fermi level at which two relaxed charges are equal in energy, whatever barrier lies between them. A vertical level keeps the atoms of its first charge, and has no attraction between electron and hole. Each method's edges are its own highest filled and lowest empty levels of the same cell with nothing added. They can be tail states, and they and the film's own traps can lie on the miscoordinated atoms that a fast quench leaves. U is the level at which a charge gains an electron less that at which it loses one. It is given only at sites where every carrier is on or beside the defect, and the spin on the Al changes in both steps with no bond between anions made or broken, so its mean needn't be the difference of the mean levels. A carrier counts as spread if under about half of it lies in a sphere of 15 atoms' volume. So small a cell can't hold a shallow, hydrogen-like state. A state with no unpaired electron is spin-restricted. Each method has its own state of each charge, which is the lowest that it found, except that one with a spread carrier has to be 0.7 eV lower to count, and one with a carrier trapped elsewhere 0.5 eV. Charges that weren't tried can be lower, as the film itself can trap further carriers. A bond is any contact within 0.45 Å of the covalent radii's sum that no third atom bridges at over 80°. Formation energies have the Fermi level at the method's own valence edge, and exchange atoms with fcc Al. They leave out what the glass itself gained, where undoing the defect shows a gain. If the Al held all the change, its formal valence would be the charge. An atom's spin or share is that in its Voronoi cell.", "charges_tried": ["+3", "+2", "+1"], "site": "1 of 6", "caution": "Some of these results are doubtful; see the notes after them.", "place_angstrom": [4.02, 3.47, 4.54], "the_host_cells_atoms_by_number_of_bonds_in_r2scan": {"O": {"3": 5, "4": 50, "5": 8}, "Y": {"5": 7, "6": 25, "7": 10}}, "structure_before_relaxing_made_from_the_r2scan_host": {"lattice_angstrom": [[11.447, -0.63, -0.244], [-0.638, 11.466, -0.022], [-0.244, -0.023, 11.673]], "positions_angstrom": {"O1": [-1.3, 8.05, 9.41], "O2": [4.0, 6.81, 1.07], "O3": [8.8, 2.86, 5.85], "O4": [5.78, 7.63, 10.73], "O5": [1.81, 8.59, 10.9], "O6": [0.43, 0.44, 5.36], "O7": [6.65, 5.48, 5.06], "O8": [5.07, 10.52, 9.45], "O9": [8.83, 3.55, 8.6], "O10": [-0.7, 9.16, 1.56], "O11": [3.19, 5.46, 10.07], "O12": [2.24, 10.98, 5.9], "O13": [8.28, -0.29, 6.14], "O14": [6.26, 0.09, 3.66], "O15": [3.52, 0.38, 0.17], "O16": [0.03, 3.44, 5.48], "O17": [-0.06, -0.43, 8.0], "O18": [3.64, 8.21, 5.31], "O19": [1.57, 3.21, 3.0], "O20": [1.84, 8.87, 2.62], "O21": [0.8, 0.23, 2.47], "O22": [4.72, 2.77, 2.0], "O23": [3.01, 5.08, 6.77], "O24": [7.94, 8.95, 0.89], "O25": [8.37, 0.71, 9.54], "O26": [5.53, 4.9, 7.53], "O27": [2.99, 2.26, 8.83], "O28": [9.39, 0.52, 3.33], "O29": [6.64, 1.1, 11.92], "O30": [5.51, 8.12, 3.34], "O31": [0.7, 2.22, -0.08], "O32": [1.08, 6.11, 1.84], "O33": [-0.35, 8.97, 4.67], "O34": [5.81, 2.56, 5.43], "O35": [0.27, 5.18, 10.81], "O36": [4.89, 10.85, 6.35], "O37": [9.27, 5.97, 3.02], "O38": [9.59, -0.06, 0.45], "O39": [6.35, 5.49, 1.85], "O40": [11.61, 1.63, 8.48], "O41": [9.11, 3.28, -0.02], "O42": [0.09, 5.55, 8.01], "O43": [2.23, 10.83, 8.69], "O44": [5.15, 9.82, 0.6], "O45": [5.81, 1.82, 8.56], "O46": [5.98, 4.23, 10.79], "O47": [6.59, 8.0, 6.32], "O48": [10.36, 3.0, 2.43], "O49": [-0.21, 10.53, -0.76], "O50": [1.36, 8.22, 7.58], "O51": [3.91, 5.42, 4.12], "O52": [2.92, 2.34, 5.83], "O53": [8.22, 9.22, 4.02], "O54": [7.69, 6.01, 8.68], "O55": [8.14, 9.51, 9.65], "O56": [3.49, 0.3, 3.05], "O57": [7.76, 3.11, 3.06], "O58": [9.33, 6.18, -0.13], "O59": [0.42, 6.11, 4.71], "O60": [4.09, 7.62, 8.34], "O61": [9.28, 5.51, 5.91], "O62": [2.62, 3.92, 0.46], "O63": [9.37, 8.07, 6.42], "Y64": [1.16, 10.48, 4.11], "Y65": [1.22, 10.2, 0.86], "Y66": [7.77, 1.39, 4.68], "Y67": [0.34, 4.14, 1.16], "Y68": [1.62, 0.89, 7.28], "Y69": [4.86, 6.48, 6.02], "Y70": [3.28, 9.46, 7.07], "Y71": [6.36, 11.52, 7.91], "Y72": [11.13, 6.74, 6.16], "Y73": [5.57, 5.92, 9.46], "Y74": [9.8, 5.29, 9.64], "Y75": [4.41, 0.82, 4.96], "Y76": [7.59, 4.46, 6.9], "Y77": [2.62, 1.95, 1.62], "Y78": [8.35, 4.93, 1.28], "Y79": [1.99, 4.41, 4.89], "Y80": [5.32, 0.27, 1.66], "Y81": [4.69, 4.58, 0.61], "Y82": [-2.12, 10.66, 2.46], "Y83": [8.75, 1.7, 1.48], "Y84": [0.02, 1.93, 3.84], "Y85": [0.39, 9.52, 9.13], "Y86": [10.55, 3.02, 7.24], "Y87": [8.13, 7.09, 4.72], "Y88": [9.85, 4.14, 4.25], "Y89": [2.1, 6.53, 0.02], "Y90": [10.53, 0.22, 10.05], "Y91": [3.43, 7.42, 3.22], "Y92": [7.4, 2.61, 10.11], "Y93": [9.57, 10.1, 5.76], "Y94": [6.12, 7.79, 1.3], "Y95": [7.08, 10.56, -0.57], "Y96": [2.21, 6.3, 8.28], "Y97": [4.32, 3.16, 7.29], "Y98": [4.16, 0.7, 9.82], "Y99": [1.54, 3.42, 10.1], "Y100": [4.05, 8.82, 10.4], "Y101": [8.08, 8.0, 8.1], "Y102": [6.09, 9.63, 4.83], "Y103": [5.78, 4.07, 3.63], "Y104": [9.33, 8.27, 11.15], "Y105": [-0.12, 7.55, 2.96], "Al106": [4.02, 3.47, 4.54]}}, "gap_in_hse06_ev": 5.4, "gap_in_r2scan_ev": 4.39, "levels": [{"charges": "+3/+2", "above_valence_edge_in_hse06_ev": 4.49, "below_conduction_edge_in_hse06_ev": 0.92, "above_valence_edge_in_r2scan_ev": 3.81}, {"charges": "+2/+1", "above_valence_edge_in_hse06_ev": 3.81, "below_conduction_edge_in_hse06_ev": 1.6, "above_valence_edge_in_r2scan_ev": 2.96}, {"charges": "+3/+1", "above_valence_edge_in_hse06_ev": 4.15, "below_conduction_edge_in_hse06_ev": 1.26, "above_valence_edge_in_r2scan_ev": 3.39}], "vertical_levels": [{"from_charge": "+1", "to_charge": "+2", "above_valence_edge_in_hse06_ev": 1.72, "below_conduction_edge_in_hse06_ev": 3.69}], "u_by_charge_in_hse06_ev": {"+2": -0.68}, "gained_by_the_glass_itself_in_r2scan_ev": 0.01, "states_in_hse06": [{"charge": "+3", "unpaired_electrons": 0, "lowest_of_the_charges_tried_at_fermi_levels": "below 4.15 eV", "correction_included_in_hse06_ev": 1.0, "bonds_of_the_added_Al": "O at 1.75, O at 1.76, O at 1.76, O at 1.76 Å", "other_minima": [{"uncorrected_energy_over_this_in_hse06_ev": 0.4, "unpaired_electrons": 0}], "unpaired_electrons_tried_in_either_method": [0], "starts": {"HSE06": 2, "r²SCAN": 13}, "largest_force_ev_per_angstrom": 0.042, "relaxed_positions_of_atoms_that_moved_over_0.15_angstrom": {"O1": [-0.63, 7.65, 10.09], "O2": [2.82, 5.88, 1.52], "O4": [4.99, 6.99, 11.2], "O7": [6.56, 5.61, 5.19], "O11": [2.7, 5.34, 10.3], "O15": [3.57, -0.04, 0.3], "O18": [3.89, 8.19, 5.36], "O19": [1.53, 3.41, 2.62], "O20": [1.77, 8.73, 2.62], "O22": [4.18, 3.47, 2.2], "O23": [3.34, 5.14, 6.97], "O26": [5.78, 4.92, 7.95], "O27": [2.99, 2.12, 8.59], "O28": [9.41, 0.48, 3.48], "O29": [6.52, 0.96, 12.05], "O30": [5.06, 8.81, 2.89], "O31": [0.9, 2.17, -0.08], "O32": [-0.26, 6.1, 1.12], "O35": [0.07, 4.77, 10.52], "O37": [9.11, 5.97, 3.02], "O38": [9.54, 0.07, 0.55], "O39": [6.12, 5.67, 2.0], "O42": [0.6, 5.35, 7.37], "O44": [5.37, 9.63, 0.31], "O45": [5.8, 1.86, 8.72], "O46": [6.23, 4.25, 11.04], "O48": [10.26, 2.81, 2.48], "O51": [3.47, 5.31, 4.12], "O53": [8.1, 9.14, 3.95], "O54": [8.08, 6.32, 8.53], "O55": [8.28, 9.47, 9.7], "O57": [7.64, 3.23, 3.09], "O58": [8.36, 6.34, -0.37], "O59": [0.44, 6.1, 4.51], "O62": [3.66, 2.72, -0.4], "Y66": [7.78, 1.39, 4.83], "Y67": [-0.17, 3.87, 0.9], "Y69": [4.99, 6.6, 6.46], "Y72": [11.25, 6.75, 6.01], "Y73": [6.3, 5.98, 9.8], "Y74": [9.62, 5.21, 9.99], "Y76": [7.71, 4.57, 6.95], "Y77": [2.68, 1.77, 1.37], "Y78": [8.09, 4.94, 1.3], "Y79": [1.8, 4.51, 5.54], "Y80": [5.31, -0.37, 1.77], "Y81": [4.52, 4.71, 0.26], "Y83": [8.52, 1.63, 1.67], "Y89": [1.43, 6.56, -0.18], "Y90": [10.56, 0.07, 9.77], "Y91": [3.38, 7.52, 3.36], "Y97": [4.47, 3.19, 7.36], "Y98": [4.12, 0.83, 9.99], "Y99": [1.66, 3.26, 10.0], "Y101": [8.07, 8.32, 7.91], "Y105": [-0.26, 7.47, 2.86], "Al106": [2.86, 4.54, 2.67]}}, {"charge": "+2", "unpaired_electrons": 1, "carriers": "on or beside the defect", "correction_included_in_hse06_ev": 0.6, "bonds_of_the_added_Al": "O at 1.84, O at 1.86, O at 1.89, O at 1.91, O at 2.02 Å", "atoms_with_most_spin": [{"atom": "Al106", "spin": 0.2}, {"atom": "Y67", "spin": 0.11, "from_the_added_atom_angstrom": 3.1, "bonds": "O at 2.14, O at 2.21, O at 2.23, O at 2.28, O at 2.46, O at 2.58 Å"}], "other_minima": [{"uncorrected_energy_over_this_in_hse06_ev": -0.3, "unpaired_electrons": 1, "carriers": "some trapped elsewhere in the film"}, {"uncorrected_energy_over_this_in_hse06_ev": 0.33, "unpaired_electrons": 1}], "unpaired_electrons_tried_in_either_method": [1], "starts": {"HSE06": 3, "r²SCAN": 23}, "largest_force_ev_per_angstrom": 0.019, "relaxed_positions_of_atoms_that_moved_over_0.15_angstrom": {"O2": [3.61, 6.25, 1.52], "O4": [5.03, 7.08, 11.1], "O7": [6.49, 5.59, 5.05], "O11": [2.98, 5.32, 10.18], "O15": [3.52, -0.02, 0.31], "O17": [-0.06, -0.47, 7.82], "O18": [3.89, 8.28, 5.37], "O19": [1.67, 3.39, 2.93], "O22": [4.17, 3.59, 2.17], "O26": [5.61, 4.89, 7.69], "O27": [2.94, 2.17, 8.64], "O29": [6.5, 0.83, 12.27], "O30": [5.09, 8.86, 2.94], "O31": [0.86, 2.25, 0.05], "O32": [1.09, 5.86, 1.96], "O41": [9.16, 3.11, 0.07], "O44": [5.24, 9.6, 0.34], "O46": [6.39, 4.4, 10.88], "O51": [3.43, 5.45, 4.02], "O53": [8.09, 9.14, 3.91], "O54": [7.83, 6.11, 8.53], "O55": [7.82, 9.25, 9.66], "O58": [9.31, 6.12, -0.28], "O62": [3.79, 2.65, -0.42], "O63": [9.42, 8.14, 6.21], "Y67": [0.04, 4.06, 1.03], "Y69": [4.89, 6.56, 6.28], "Y73": [5.91, 6.02, 9.47], "Y74": [9.89, 5.37, 9.49], "Y77": [2.78, 1.9, 1.44], "Y78": [8.26, 4.92, 1.14], "Y79": [1.89, 4.37, 5.23], "Y80": [5.28, -0.39, 1.83], "Y81": [4.72, 4.63, 0.27], "Y83": [8.6, 1.61, 1.61], "Y90": [10.57, 0.36, 10.23], "Y91": [3.37, 7.63, 3.35], "Y93": [9.56, 10.19, 5.62], "Y98": [4.11, 0.84, 9.99], "Y99": [1.75, 3.35, 10.12], "Y101": [8.21, 8.1, 7.93], "Al106": [2.76, 4.82, 2.44]}}, {"charge": "+1", "unpaired_electrons": 0, "carriers": "on or beside the defect", "lowest_of_the_charges_tried_at_fermi_levels": "above 4.15 eV", "correction_included_in_hse06_ev": 0.23, "bonds_of_the_added_Al": "O at 1.79, O at 1.81, O at 1.85, Y at 3.08 Å", "other_minima": [{"uncorrected_energy_over_this_in_hse06_ev": 0.41, "unpaired_electrons": 0}], "unpaired_electrons_tried_in_either_method": [0, 2], "starts": {"HSE06": 2, "r²SCAN": 45}, "largest_force_ev_per_angstrom": 0.027, "relaxed_positions_of_atoms_that_moved_over_0.15_angstrom": {"O2": [3.93, 7.56, 1.04], "O4": [5.72, 7.8, 10.74], "O5": [1.74, 8.44, 10.78], "O7": [6.48, 5.5, 5.09], "O11": [3.35, 5.31, 10.19], "O15": [3.69, -0.3, 0.15], "O18": [3.81, 8.33, 5.31], "O19": [1.76, 3.28, 3.01], "O22": [4.72, 2.64, 2.14], "O24": [8.06, 8.79, 0.85], "O27": [2.94, 2.2, 8.56], "O30": [5.73, 8.0, 3.43], "O31": [0.87, 2.44, 0.11], "O32": [1.21, 5.87, 1.87], "O35": [0.5, 5.17, 10.65], "O39": [6.19, 5.4, 1.77], "O44": [5.49, 9.92, 0.83], "O46": [6.41, 4.42, 10.88], "O51": [3.45, 5.39, 3.76], "O55": [8.31, 9.54, 9.69], "O58": [9.69, 6.0, -0.13], "O60": [4.09, 7.49, 8.21], "O61": [9.18, 5.58, 5.81], "O62": [3.63, 2.41, -0.42], "Y65": [1.23, 10.04, 0.87], "Y67": [-0.11, 4.2, 0.83], "Y69": [4.89, 6.61, 6.25], "Y73": [5.63, 6.04, 9.54], "Y74": [9.94, 5.35, 9.48], "Y77": [2.57, 1.78, 1.51], "Y78": [8.22, 4.95, 1.1], "Y79": [1.86, 4.38, 5.16], "Y81": [4.86, 4.0, 0.39], "Y89": [2.31, 6.48, 0.02], "Y90": [10.47, -0.03, 9.74], "Y91": [3.55, 7.61, 3.25], "Y99": [1.72, 3.27, 10.09], "Y100": [3.95, 9.1, 10.88], "Al106": [2.58, 4.72, 2.32]}}], "notes_on_the_results": {"caution": ["This cell began to crystallise in the search, at one charge or more, by the strength of its Bragg reflections. So its levels and bonds needn't be an amorphous film's, and its searched states are given no formation energy."]}}